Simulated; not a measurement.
{"formula": "YCuOSe", "space_group": "P4/nmm", "property": "doping limits", "method": {"name": "r²SCAN supercells of the charged native defects, at one k-point, corrected for their size, and set against HSE06's band edges", "program": "VASP 6.6.1, with our DFT code for the band edges and the permittivity, and pydefect 0.10.1 for the correction", "known_error": "Where two crystals' limits differed by 0.75 eV or more, the one with the lower value had reached the higher measured carrier density in 26 of 26 p-type pairs, mostly against three oxides, and 36 of 47 n-type ones, and in wide gaps the limits can be too hopeful by 0.7 eV or more."}, "notes": ["The limits are from vacancies of Y, Cu, O and Se; interstitial Y, Cu, O and Se; the antisites O on Y, O on Cu, Se on Y, Se on Cu, Y on O, Y on Se, Y on Cu, Cu on O, Cu on Se and Cu on Y. Net charges are in brackets, with any spin. With its electrons paired, each is taken at its usual charges, or, if it has none, at growing charges of both signs, up to one that is too great for it, and beyond 4 only as far as its ions' full charges lead. Unpaired electrons are tried where one of those states has a level for them. A listed state needn't be the defect's stable one anywhere in the gap, and at a high charge may include carriers that the host traps beside it. The supercell has 64 atoms, and its images lie 11.0 Å apart. There, at one mean-value k-point, away from Γ, VASP relaxed 107 defect structures with PBEsol, and then, with r²SCAN, each defect's best at each charge that it held. A relaxation stops, often at its first step in the second functional, once it is predicted to gain under 4 meV more in the first or 8 meV in the second, and that gain is counted. One that runs out of steps may have up to 50 meV left. The size correction (after Kumagai and Oba) uses a static permittivity of 14 to 21 by axis.", "A limit is the Fermi level at which the first of these native defects costs nothing, and says nothing of whether a dopant dissolves or is shallow.", "The remaining notes are on the crystal's structure and ground state.", "r²SCAN puts Cu's and Ag's filled d levels too high, so such a compound's gap is typically 0.6 to 1.1 eV too narrow, and can close."], "caution": "Some of these results are doubtful; see the notes after them.", "values": {"host_band_gap_eV": 2.43, "p_type_limit_above_valence_band_eV": -0.58, "n_type_limit_below_conduction_band_eV": 1.69, "growth_for_these_limits": "the best for each doping"}, "structure": {"origin_choice": 2, "cell": {"a": 3.872, "c": 8.737}, "sites": [["Y", "2c", 0.25, 0.25, 0.3723], ["Cu", "2a", 0.75, 0.25, 0], ["O", "2b", 0.75, 0.25, 0.5], ["Se", "2c", 0.25, 0.25, 0.8185]], "relaxed_in": "r²SCAN", "starting_structure": "a calculated one from the Materials Cloud three-dimensional crystals database, as copied in the data set Massive Atomic Diversity"}, "ground_state": {"method": "r²SCAN", "program": "our DFT code", "energy_above_hull_meV_per_atom": 13, "magnetic_order": "none"}, "notes_on_the_results": {"notes": ["Aligned by the mean electrostatic potential, HSE06's valence-band top lies 0.61 eV below r²SCAN's, and its conduction-band bottom 0.06 eV above r²SCAN's, whose gap is 1.77 eV with the supercell's settings. HSE06 can make a gap this wide too narrow, and both limits too hopeful. In our tests the limits were up to 0.7 eV too hopeful in main-group oxides and nitrides, and the gaps fell shortest in salts, while those of titanates and a tantalate were about right. The chemical potentials are bounded by the crystal's competing phases, calculated in our DFT code with r²SCAN at 0 K, and by O₂ at 1000 K and 1 bar, with free energies from CODATA and the NIST-JANAF tables. Any lower form of its own formula is ignored. These energies put the crystal 13 meV per atom above its competing phases of other formulas, which is within the functional's error, so it is taken as level with them, which narrows the chemical potentials' range or fixes them.", "p-type limit: −0.58 eV, counted from the valence-band top into the gap, and so inside the band. Only with the Fermi level there would the O vacancy (2+) cost nothing. In a gap this wide, the error in that edge leaves it open whether p-type doping is hindered. This is with chemical potentials, counted from the elements at 0 K, of −5.58 eV for Y, 0.00 eV for Cu, −2.73 eV for O and −0.48 eV for Se, in equilibrium with elemental Cu, solid Cu₃Se₂ from the Materials Project, solid Y₂O₂Se from the Materials Project and solid Y₂O₃ from the Materials Project.", "In that growth, with the Fermi level at the valence-band top, the formation energies, in the order in which the donors would pin it, are 1.16 eV for the O vacancy (2+), 1.27 eV for the Se vacancy (2+), 0.97 eV for interstitial Cu (+), 2.95 eV for Cu on O (3+), 2.60 eV for Y on Cu (2+), 7.88 eV for Y on O (5+), 4.75 eV for interstitial Y (3+), 1.65 eV for Cu on Se (+), 3.80 eV for Cu on O (2+, spin 1/2), 5.99 eV for Y on Se (3+), 8.35 eV for Y on O (4+, spin 1/2), 2.12 eV for the O vacancy (+, spin 1/2), 2.32 eV for the Se vacancy (+, spin 1/2), 6.02 eV for interstitial Y (2+, spin 1/2), 9.50 eV for Y on O (3+), 3.21 eV for Se on Cu (+), 3.46 eV for Se on Y (+), 7.25 eV for Y on Se (2+, spin 1/2), 3.96 eV for Y on Cu (+, spin 1/2), 4.61 eV for Cu on O (+), 11.21 eV for Y on O (2+, spin 1/2) and 8.81 eV for Y on Se (+, spin 1). For Y on O (+) there is only a rough estimate from PBEsol, by which it would pin the Fermi level later. Around the O vacancy (2+), its 4 nearest Y (at first 2.23 Å away) move about 0.25 Å outwards.", "n-type limit: 1.69 eV, counted from the conduction-band bottom into the gap. With the Fermi level there, the Cu vacancy (−) costs nothing. This is with chemical potentials, counted from the elements at 0 K, of −4.78 eV for Y, 0.00 eV for Cu, −3.53 eV for O and −0.48 eV for Se, in equilibrium with elemental Cu, solid Cu₃Se₂ from the Materials Project, solid Y₂O₂Se from the Materials Project and solid Y₂Se₃ from the Materials Project.", "In that growth, with the Fermi level at the conduction-band bottom, the formation energies, in the order in which the acceptors would pin it, are −1.69 eV for the Cu vacancy (−), −1.29 eV for the Y vacancy (3−), −0.58 eV for O on Cu (3−), 0.16 eV for Cu on Y (2−), 0.60 eV for O on Y (5−), 1.03 eV for Se on Y (5−), 0.47 eV for O on Cu (2−, spin 1/2), 1.42 eV for O on Y (4−, spin 1/2), 1.48 eV for Se on Y (4−, spin 1/2), 0.81 eV for interstitial O (2−), 1.26 eV for Se on Y (3−), 1.27 eV for interstitial Se (2−), 2.83 eV for Cu on Se (4−, spin 1/2), 1.44 eV for the Se vacancy (2−), 2.33 eV for O on Y (3−), 2.37 eV for Cu on Se (3−), 0.88 eV for Cu on Y (−, spin 1/2), 0.96 eV for O on Cu (−), 2.44 eV for Cu on Se (2−, spin 1/2), 1.76 eV for the Se vacancy (−, spin 1/2), 2.06 eV for interstitial O (−, spin 1/2), 2.39 eV for interstitial Se (−, spin 1/2), 2.75 eV for Cu on Se (−), 3.79 eV for Se on Y (−), 8.27 eV for Y on Se (2−, spin 1/2), 6.74 eV for Cu on O (−) and 8.84 eV for Y on Se (−, spin 1). Where a defect costs more at a greater charge, by these energies it never takes that charge with the Fermi level in the gap. For Y on O (−) there is only a rough estimate from PBEsol, by which it would pin the Fermi level later. Around the Cu vacancy (−), its 4 nearest Se (at first 2.50 Å away) move by under 0.05 Å on average, and its 4 nearest Cu (at first 2.74 Å away) move by under 0.05 Å on average.", "O on Y (+), O on Cu (+), Se on Y (3+), Se on Y (2+), Se on Cu (3+), Se on Cu (2+), Y on Se (5+), Y on Se (4+), Cu on Se (3+), Cu on Se (2+) and O on Y (−) are left out, since each doesn't hold that charge here, and takes electrons from the valence band or from distant atoms. Y on O (3−), Y on Se (3−), Cu on O (3−) and Cu on O (2−) are left out, since each doesn't hold that charge here, and gives electrons to the conduction band or to distant atoms. Whether a defect holds a charge was tested only in PBEsol or r²SCAN, so a state that is left out might be held with the Fermi level between r²SCAN's band edge and HSE06's. The p-type limit lies beyond r²SCAN's own band edge, so such a state could pin the Fermi level sooner. A hole or an electron in a wide orbital that is made of a band's own states is taken to move with that band's edge from r²SCAN to HSE06. The formation energies above include that change, which is 0.61 eV for the Se vacancy (+, spin 1/2), 1.22 eV for Se on Cu (+) and 0.11 eV for Cu on O (−)."]}, "run_times": {"this_property": ["Our DFT code, r²SCAN single point (8 atoms, 72 k-points): 7 s on 4 vCPUs (AMD EPYC).", "Our DFT code, HSE06 single point with band energies (8 atoms, 72 k-points, bands at 1 k-point): 24 s on 16 vCPUs (AMD EPYC).", "Our DFT code, r²SCAN single point with band energies (8 atoms, 128 k-points, bands at 4 k-points): 8 s on 4 vCPUs (AMD EPYC).", "Our DFT code, r²SCAN DFPT Γ-point phonons, permittivity and Born charges with their ground state (8 atoms, 100 k-points, further k-points of its own for the field's response): 24 s on 16 vCPUs (AMD EPYC).", "pydefect, finite-size charge corrections, 160 runs: 2 to 3 s each on 4 vCPUs (AMD EPYC), summing to 6.2 min.", "Its runs, timed or not, include those on the perfect crystal, and any on an element, but not those behind its hull of competing phases."]}}